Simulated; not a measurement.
{"formula": "Cs2Mn(CO3)2", "space_group": "R-3m", "property": "effective masses", "method": {"name": "r²SCAN+U without spin–orbit coupling or phonons, as the bare bands' conductivity masses, averaged over each edge's carriers at 300 K", "program": "The DFT code and BoltzTraP2 26.3.1", "known_error": "We have no test on magnets, whose masses depend strongly on the functional and the U."}, "notes": ["A carrier's mass is the harmonic mean over directions.", "The distance to the next band is the least at one k-point, among the states within 0.1 eV of the edge.", "The masses are averaged over magnetic domains.", "The moments are held in their order, which a real crystal may have lost at 300 K. Another order, even of nearly the same energy, can halve or double a heavy mass.", "Values are capped at 50 mₑ. A heavier mass is only rough, and the interpolation's noise can make it far too light.", "These masses can depend strongly on the U, and with the same U two codes differed by a quarter in one of our tests. Real carriers in such a crystal may hop as small polarons, which are left out.", "The remaining notes are on the crystal's structure and ground state.", "In our tests on oxides of divalent Mn or Ni, the gap in r²SCAN with a U was mostly too narrow, by up to 1.8 eV.", "r²SCAN+U can choose the wrong magnetic order, or give one to a crystal that really has none."], "structure": {"cell": {"a": 5.409, "c": 20.589}, "sites": [["Cs", "6c", 0, 0, 0.2152], ["Mn", "3a", 0, 0, 0], ["C", "6c", 0, 0, 0.3922], ["O", "18h", 0.1379, 0.8621, 0.6064]], "relaxed_in": "r²SCAN+U (U = 1.7 eV on Mn)", "starting_structure": "a calculated one from the Alexandria database"}, "values": {"electron_mass_mₑ": 1.3, "electron_masses_by_direction_mₑ": {"in the ab plane": 0.92, "along c": 4.5}, "electron_density_of_states_mass_mₑ": 2.0, "effective_density_of_conduction_states_at_300_K_per_cm3": 6.9e+19, "distance_to_the_next_conduction_band_of_its_spin_eV": 0.19, "hole_mass_mₑ": 2.3, "hole_masses_by_direction_mₑ": {"in the ab plane": 1.6, "along c": "over 50"}, "hole_density_of_states_mass_mₑ": 6.3, "effective_density_of_valence_states_at_300_K_per_cm3": 4e+20, "distance_to_the_next_valence_band_of_its_spin_eV": 0.06}, "ground_state": {"method": "r²SCAN+U", "program": "dft", "energy_above_hull_meV_per_atom": 37, "magnetic_order": "antiferromagnetic"}, "notes_on_the_results": {"notes": ["Holes: 1.55 mₑ in the ab plane and 52 along c, with a harmonic mean of 2.29. Their density-of-states mass, with all bands and valleys, is 6.29 mₑ. At the edge's own wavevector, the next band of its spin lies 0.24 eV lower. Among the states within 0.1 eV of the edge, that vertical distance falls to about 0.06 eV.", "The magnetic cell is twice as large as the crystal's primitive cell. That folds the bands, so the next band can be the same one, brought from another wavevector."]}, "run_times": {"this_property": ["r²SCAN+U single point with band energies, 6 runs (22 atoms, 128 k-points, spin-polarised): from 22 s (bands at 2 k-points) to 78 s (bands at 262 k-points) on 16 vCPUs (Intel Xeon), summing to 5.8 min.", "BoltzTraP2, band interpolation and Boltzmann transport (22 atoms, 18 bands, 525 irreducible k-points): 12 s on 4 vCPUs (AMD EPYC).", "Together these used 94 vCPU-minutes."]}}